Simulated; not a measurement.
{"formula": "LaPt3Au9", "space_group": "C2/m", "property": "Mössbauer parameters", "of": {"nucleus": "197Au"}, "method": {"name": "r²SCAN", "program": "dft", "known_error": "Those of linear gold(I) were 11 to 38% too small, and those of square-planar gold(III) up to 1.9 mm/s off, most of all where the measured one is near zero."}, "notes": ["Spin–orbit coupling is left out, which can move the gradients at and beside Pt and Au. In our tests it moved some heavy elements' by next to nothing, and Bi's in Bi₂Se₃ by over half.", "Where the asymmetry is near 1, the signs and Vzz's axis say little."], "structure": {"cell": {"a": 5.689, "b": 13.029, "c": 7.101, "beta": 112.06}, "sites": [["La", "2a", 0, 0, 0], ["Pt", "2c", 0, 0, 0.5], ["Pt", "4e", 0.25, 0.25, 0], ["Au", "2d", 0, 0.5, 0.5], ["Au", "8j", 0.1084, 0.3912, 0.2162], ["Au", "8j", 0.1531, 0.1716, 0.3374]], "relaxed_in": "r²SCAN", "starting_structure": "a calculated one from the Alexandria database"}, "values": {"sites": {"Au1": {"isomer_shift_mm_per_s": null, "quadrupole_splitting_mm_per_s": -2.39, "Vzz_1e21_V_per_m2": -21.9, "asymmetry": 0.4, "Vzz_axis": "at 42° to its shortest bond (to Au)"}, "Au2": {"isomer_shift_mm_per_s": null, "quadrupole_splitting_mm_per_s": -2.89, "Vzz_1e21_V_per_m2": -27.0, "asymmetry": 0.23, "Vzz_axis": "at 34° to its shortest bond (to Pt)"}, "Au3": {"isomer_shift_mm_per_s": null, "quadrupole_splitting_mm_per_s": 2.43, "Vzz_1e21_V_per_m2": 20.2, "asymmetry": 0.93, "Vzz_axis": "towards a neighbouring Au"}}}, "ground_state": {"method": "r²SCAN", "program": "dft", "energy_above_hull_meV_per_atom": 49, "magnetic_order": "none"}, "notes_on_the_results": {"notes": ["The parameters are for atoms at rest. Velocities are for the γ ray of 77.3 keV. The splitting has the sign of eQVzz, for the ground level's tabulated quadrupole moment Q of +547 mb (Stone, IAEA, INDC(NDS)-0833, 2021). A site's number counts its element's sites in the structure's order.", "At Au1 the isomer shift comes out as +0.53 mm/s.", "At Au2 the isomer shift comes out as +1.05 mm/s.", "At Au3 the isomer shift comes out as +0.85 mm/s.", "By Löwdin's projections in the DFT code, Au1's d orbitals hold 9.71 electrons, and dxy + dx²−y² − (dxz + dyz)/2 − dz² is +0.04, with z along the axis of Vzz; Au2's d orbitals hold 9.71 electrons, and dxy + dx²−y² − (dxz + dyz)/2 − dz² is +0.05, with z along the axis of Vzz; Au3's d orbitals hold 9.74 electrons, and dxy + dx²−y² − (dxz + dyz)/2 − dz² is +0.02, with z along the axis of Vzz. These counts move charge from anions to cations, so they compare only between sites with like neighbours, and to about 0.03 electron. A positive imbalance makes Vzz more positive, but uneven p orbitals, which aren't counted, often outweigh it.", "The isomer shift is against a source in Pt, from the density at the nucleus by a straight line that is fitted to the measured shifts of 12 sites. It misses those by nearly a fifth of their range, so the shift isn't given as a value."]}, "run_times": {"this_property": ["r²SCAN single point with electric field gradients (13 atoms, 864 k-points): 48 s on 16 vCPUs (Intel Xeon).", "r²SCAN single point with electric field gradients on a coarser k-mesh as a check (13 atoms, 420 k-points): 57 s on 4 vCPUs (Intel Xeon).", "r²SCAN single point (13 atoms, 420 k-points): 46 s on 16 vCPUs (Intel Xeon).", "Together these used 29 vCPU-minutes."]}}